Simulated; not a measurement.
{"material": "amorphous InTaO₄ on Si", "family": "amorphous insulators on silicon, germanium and other cubic channels", "design": {"channel": "Si", "host": "In", "guest": "Ta", "share": 0.5, "nitrogen": 0}, "what": "one cell of amorphous InTaO₄", "formula": "In18Ta18O72", "method": "Quenched from the melt with the learned potential PET-MAD, which also gave the vibrations, and relaxed with its cell in r²SCAN (our DFT code). The gap with vibrations is from one snapshot, so its difference from the gap at rest is noisy. A gap is at Γ. It passes over one filled level for every 20 anions, and up to as many empty ones that are spread over fewer than ten atoms. The optical permittivity is from r²SCAN in VASP.", "check_against_measurements": {"summary": "This method failed its check, against internal photoemission from one group on 12 channels and photoemission from seven groups on silicon. Between channels, a change in the insulator's conduction edge over the channel's valence edge was 0.68 eV off (root mean square), where 0.5 was allowed and predicting no change gives 0.70. A change of insulator was 0.69 eV off for electrons, against 0.64, and 0.87 for holes, against 0.92. Without silica, both were about twice as far off as predicting no change. Against internal photoemission, the conduction edges of insulators other than silica lay 0.5 eV too low on silicon, on average, and 0.5 eV too high on germanium. Barriers for holes were 0.7 eV too high on average, and Al₂O₃'s and HfO₂'s on silicon 0.9 to 2.3 eV too high. Nine of the alloy channels weren't compared, SiGe among them. The channel's gap, which the barrier for electrons subtracts, is unchecked, as are the density, the permittivity and the bonds.", "properties": {}}, "caveats": ["By our own rule, a cell is partly crystallised if its cations' strongest Bragg peak is over half a perfect crystal's. Glassy ones have 0.15 to 0.4 of it, and some lie between.", "The hybrid's gaps of these glasses can miss those of real films by about 2 eV either way. Silica's is 9.9 eV against a measured 8.9 (Afanas'ev and Stesmans, 2000)."], "quench_ps": 14.7, "partly_crystallised": false, "density_g_cm3": 7.073, "optical_permittivity_zz": 4.034, "gap_ev": {"r2scan": 3.303, "hse06": 4.324, "dielectric_dependent_pbe0": 5.049, "dielectric_dependent_pbe0_with_vibrations": 4.745}, "cations": {"In": {"anions_around": 5.389, "median_bond_angstrom": 2.152}, "Ta": {"anions_around": 5.722, "median_bond_angstrom": 1.975}}, "largest_force_left_ev_angstrom": 0.034, "structure_from_learned_potential": {"lattice_angstrom": [[11.493, 0.0, 0.0], [0.0, 11.493, 0.0], [0.0, 0.0, 11.493]], "sites_fractional": [["O", 0.8, 0.7105, 0.4527], ["In", 0.986, 0.9001, 0.2772], ["O", 0.038, 0.4442, 0.4451], ["O", 0.9966, 0.2855, 0.2514], ["Ta", 0.7697, 0.4338, 0.138], ["In", 0.5326, 0.0885, 0.5227], ["O", 0.8925, 0.5983, 0.6201], ["O", 0.5631, 0.1684, 0.0414], ["In", 0.2911, 0.2709, 0.9898], ["O", 0.2945, 0.3011, 0.6828], ["O", 0.9772, 0.7918, 0.7194], ["O", 0.5173, 0.5482, 0.3893], ["Ta", 0.1423, 0.2086, 0.7335], ["O", 0.5681, 0.6308, 0.9453], ["O", 0.5295, 0.2695, 0.5945], ["O", 0.7869, 0.8635, 0.6097], ["In", 0.4727, 0.7285, 0.2469], ["In", 0.7177, 0.2692, 0.6638], ["O", 0.4513, 0.254, 0.8633], ["O", 0.6058, 0.8221, 0.1246], ["O", 0.7285, 0.066, 0.199], ["O", 0.0244, 0.068, 0.2263], ["O", 0.6968, 0.1044, 0.5925], ["O", 0.0481, 0.9905, 0.8803], ["O", 0.2256, 0.0407, 0.3061], ["In", 0.3461, 0.9902, 0.1808], ["Ta", 0.149, 0.1938, 0.2597], ["O", 0.5721, 0.2042, 0.3946], ["O", 0.4666, 0.467, 0.5909], ["O", 0.2319, 0.1505, 0.8676], ["O", 0.0665, 0.636, 0.8892], ["O", 0.0648, 0.6957, 0.4955], ["O", 0.3242, 0.81, 0.197], ["Ta", 0.6149, 0.2593, 0.9202], ["Ta", 0.429, 0.5583, 0.9781], ["Ta", 0.6776, 0.9176, 0.2456], ["O", 0.3535, 0.9509, 0.7792], ["O", 0.7501, 0.2918, 0.2174], ["O", 0.1659, 0.8199, 0.8318], ["O", 0.8616, 0.4819, 0.2876], ["Ta", 0.9798, 0.4667, 0.6645], ["O", 0.8963, 0.0659, 0.681], ["In", 0.7104, 0.5802, 0.3642], ["O", 0.1416, 0.0732, 0.6522], ["O", 0.2278, 0.5929, 0.2784], ["O", 0.3858, 0.7358, 0.4189], ["O", 0.7129, 0.9573, 0.4149], ["O", 0.6929, 0.4126, 0.4439], ["Ta", 0.0318, 0.4922, 0.9571], ["In", 0.7074, 0.7114, 0.0269], ["O", 0.0061, 0.2074, 0.8183], ["Ta", 0.2262, 0.9711, 0.873], ["Ta", 0.4433, 0.3593, 0.7264], ["In", 0.2233, 0.6551, 0.7829], ["O", 0.6998, 0.5817, 0.169], ["O", 0.9016, 0.4274, 0.0489], ["Ta", 0.6645, 0.813, 0.5106], ["Ta", 0.9843, 0.8097, 0.8994], ["O", 0.4388, 0.5888, 0.1457], ["In", 0.2006, 0.0427, 0.4829], ["O", 0.0563, 0.8201, 0.047], ["O", 0.937, 0.4505, 0.8179], ["Ta", 0.8408, 0.033, 0.5339], ["Ta", 0.4315, 0.6191, 0.5344], ["O", 0.9539, 0.9136, 0.4664], ["O", 0.297, 0.6541, 0.9618], ["O", 0.1521, 0.3888, 0.9383], ["Ta", 0.2059, 0.7139, 0.4101], ["In", 0.8796, 0.3399, 0.4152], ["O", 0.2001, 0.3568, 0.2279], ["O", 0.5145, 0.0052, 0.2481], ["In", 0.3586, 0.4484, 0.238], ["O", 0.8583, 0.3553, 0.6017], ["O", 0.3895, 0.4066, 0.0461], ["O", 0.8817, 0.142, 0.0055], ["Ta", 0.5278, 0.3653, 0.4347], ["In", 0.2051, 0.3892, 0.508], ["O", 0.6671, 0.3844, 0.0127], ["In", 0.3669, 0.8835, 0.6174], ["In", 0.5836, 0.1866, 0.2175], ["In", 0.8788, 0.1622, 0.1795], ["O", 0.6174, 0.7726, 0.3448], ["O", 0.1279, 0.5362, 0.6855], ["O", 0.3634, 0.7031, 0.6678], ["O", 0.2697, 0.1671, 0.1364], ["In", 0.1871, 0.7146, 0.1186], ["O", 0.0718, 0.5633, 0.1072], ["O", 0.5201, 0.3602, 0.2595], ["Ta", 0.9297, 0.7536, 0.5716], ["O", 0.0816, 0.3248, 0.6313], ["O", 0.1614, 0.2165, 0.4224], ["O", 0.8252, 0.8548, 0.2165], ["O", 0.5852, 0.6816, 0.571], ["In", 0.0601, 0.4767, 0.2654], ["O", 0.3976, 0.4892, 0.8201], ["O", 0.3645, 0.0544, 0.5478], ["O", 0.8779, 0.1569, 0.4367], ["O", 0.8629, 0.7015, 0.9515], ["O", 0.5408, 0.9069, 0.567], ["O", 0.267, 0.5717, 0.4988], ["O", 0.732, 0.1766, 0.835], ["Ta", 0.8992, 0.0766, 0.8612], ["O", 0.8503, 0.9204, 0.8921], ["O", 0.359, 0.3647, 0.4164], ["O", 0.6127, 0.3681, 0.7773], ["O", 0.2885, 0.9564, 0.0149], ["O", 0.1098, 0.7774, 0.2864], ["O", 0.2223, 0.8589, 0.5011]]}, "structure_after_r2scan": {"lattice_angstrom": [[11.235, -0.061, 0.211], [-0.061, 11.742, -0.203], [0.211, -0.203, 11.534]], "sites_fractional": [["O", 0.7974, 0.696, 0.4637], ["In", 0.0249, 0.9168, 0.2417], ["O", 0.0342, 0.443, 0.4476], ["O", 0.9956, 0.2862, 0.2561], ["Ta", 0.7685, 0.4305, 0.1377], ["In", 0.523, 0.0869, 0.5137], ["O", 0.8718, 0.5843, 0.6473], ["O", 0.5598, 0.1686, 0.0396], ["In", 0.2988, 0.2692, 0.9979], ["O", 0.2994, 0.2994, 0.6957], ["O", 0.9738, 0.7793, 0.736], ["O", 0.5142, 0.5447, 0.3904], ["Ta", 0.1485, 0.2097, 0.7396], ["O", 0.5744, 0.6261, 0.9438], ["O", 0.5255, 0.2709, 0.5918], ["O", 0.8026, 0.8618, 0.5984], ["In", 0.4716, 0.7397, 0.2491], ["In", 0.7177, 0.2544, 0.6583], ["O", 0.4506, 0.2604, 0.8673], ["O", 0.6118, 0.8226, 0.1313], ["O", 0.7316, 0.0692, 0.2026], ["O", 0.0322, 0.0845, 0.1827], ["O", 0.6886, 0.0964, 0.5849], ["O", 0.0479, 0.9936, 0.8827], ["O", 0.1982, 0.0217, 0.2911], ["In", 0.3494, 0.9897, 0.1804], ["Ta", 0.1491, 0.1947, 0.2555], ["O", 0.569, 0.2059, 0.3931], ["O", 0.4649, 0.4696, 0.5944], ["O", 0.2284, 0.1518, 0.8755], ["O", 0.0732, 0.6341, 0.9006], ["O", 0.0472, 0.6869, 0.5021], ["O", 0.3259, 0.8137, 0.1879], ["Ta", 0.6156, 0.2554, 0.9195], ["Ta", 0.4302, 0.5594, 0.9829], ["Ta", 0.6932, 0.92, 0.2457], ["O", 0.3499, 0.9618, 0.7644], ["O", 0.7477, 0.2933, 0.2144], ["O", 0.1684, 0.8224, 0.8423], ["O", 0.8608, 0.4813, 0.2869], ["Ta", 0.9752, 0.4576, 0.6768], ["O", 0.8933, 0.0666, 0.6749], ["In", 0.7071, 0.5783, 0.3634], ["O", 0.1488, 0.0801, 0.6523], ["O", 0.2267, 0.5871, 0.2836], ["O", 0.3796, 0.732, 0.4194], ["O", 0.728, 0.9529, 0.4136], ["O", 0.6912, 0.416, 0.4456], ["Ta", 0.0413, 0.49, 0.9609], ["In", 0.7069, 0.7044, 0.0335], ["O", 0.0021, 0.2047, 0.8207], ["Ta", 0.2297, 0.9764, 0.8747], ["Ta", 0.4493, 0.3645, 0.7299], ["In", 0.2243, 0.6575, 0.7878], ["O", 0.7019, 0.5786, 0.1697], ["O", 0.9099, 0.4211, 0.0539], ["Ta", 0.6662, 0.8154, 0.5084], ["Ta", 0.9865, 0.8186, 0.9078], ["O", 0.4424, 0.5947, 0.15], ["In", 0.1717, 0.0277, 0.4741], ["O", 0.0627, 0.8326, 0.0608], ["O", 0.9362, 0.4436, 0.8308], ["Ta", 0.8488, 0.0383, 0.5208], ["Ta", 0.4257, 0.6153, 0.5332], ["O", 0.987, 0.9689, 0.4385], ["O", 0.3003, 0.6565, 0.9671], ["O", 0.1615, 0.3861, 0.9368], ["Ta", 0.195, 0.7071, 0.4144], ["In", 0.8735, 0.3453, 0.4153], ["O", 0.2028, 0.3549, 0.2225], ["O", 0.5162, 0.0052, 0.2541], ["In", 0.3652, 0.4515, 0.241], ["O", 0.8548, 0.355, 0.6049], ["O", 0.3923, 0.4121, 0.0499], ["O", 0.8545, 0.1491, 0.9939], ["Ta", 0.5268, 0.3629, 0.4379], ["In", 0.197, 0.3861, 0.5059], ["O", 0.6712, 0.3809, 0.0098], ["In", 0.3586, 0.8825, 0.6044], ["In", 0.5793, 0.182, 0.216], ["In", 0.8784, 0.1708, 0.1655], ["O", 0.6241, 0.7762, 0.3452], ["O", 0.1204, 0.5377, 0.6906], ["O", 0.358, 0.7081, 0.6664], ["O", 0.29, 0.1688, 0.1472], ["In", 0.1876, 0.7115, 0.1203], ["O", 0.0762, 0.5611, 0.111], ["O", 0.5233, 0.3579, 0.2611], ["Ta", 0.915, 0.7263, 0.5949], ["O", 0.0834, 0.3227, 0.639], ["O", 0.1629, 0.2082, 0.4159], ["O", 0.8447, 0.8698, 0.2126], ["O", 0.5782, 0.6895, 0.566], ["In", 0.061, 0.4734, 0.2656], ["O", 0.3996, 0.4935, 0.8235], ["O", 0.3528, 0.036, 0.5123], ["O", 0.866, 0.1709, 0.4404], ["O", 0.8692, 0.7114, 0.9621], ["O", 0.5408, 0.9099, 0.5654], ["O", 0.2597, 0.5705, 0.5024], ["O", 0.7251, 0.1669, 0.8233], ["Ta", 0.8925, 0.0766, 0.8534], ["O", 0.8503, 0.9221, 0.8951], ["O", 0.3556, 0.3669, 0.4175], ["O", 0.6185, 0.3621, 0.7767], ["O", 0.3041, 0.968, 0.0089], ["O", 0.1067, 0.769, 0.2924], ["O", 0.2062, 0.8488, 0.5058]]}, "run_times": ["r²SCAN and HSE06 on the channel's crystal in our DFT code (8 atoms): 26 s on 16 vCPUs (Intel Xeon).", "melt, quench and vibrations of the glass with PET-MAD, 6 runs (108 atoms): 1,815 to 2,124 s each on 4 vCPUs (AMD EPYC).", "r²SCAN relaxation of the glass in our DFT code, 6 runs (108 atoms): 241 to 476 s each on 16 vCPUs (AMD EPYC).", "levels of the glass in our DFT code, once with HSE06 and twice with dielectric-dependent PBE0, 6 runs (108 atoms): 308 to 527 s each on 16 vCPUs (AMD EPYC, Intel Xeon).", "melt and quench of the insulator on the channel with PET-MAD, 10 runs (218 atoms): 458 to 1,276 s each on 16 vCPUs (AMD EPYC, Intel Xeon).", "r²SCAN relaxation of the stack in our DFT code, 10 runs (218 atoms): 118 to 453 s each on 16 vCPUs (AMD EPYC, Intel Xeon)."]}